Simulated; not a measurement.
{"formula": "Ba2Cu2AlF11", "space_group": "P3_2", "property": "relaxed structure and formation energy", "method": {"name": "r²SCAN+U (U = 3 eV on Cu)", "program": "dft", "known_error": "On oxides, oxysalts and halides of mono- and divalent Cu in our tests, each left out of the fit of its elements' energies, it missed measured formation enthalpies by 0.02 eV per atom on average. Its competing phases and elements may have used one too. Put on one zero, their energies agreed within 0.13 meV per atom in nine of ten, but about one magnetic run in fifty ended in another state."}, "notes": ["The hull is built from a list of measured and predicted phases of these elements, in the same method. Most of those were relaxed by a learned potential and then loosely by DFT, which in a few left the potential's cell as it was.", "The energies of the metals with a U, and of O₂, F₂ and Cl₂, each have a shift that is fitted to measured formation enthalpies.", "A label such as Ba1 counts that element's sites, in the structure's order.", "The formation energy is relative to bcc Ba, Cu's fitted energy, fcc Al and F₂'s fitted energy.", "Our list of phases has no other structure of this formula, so none was compared.", "In our tests on five chlorides and bromides, the gap in r²SCAN with a U was up to 1.5 eV too narrow. We have tested no fluoride, whose gap may be several eV too narrow.", "r²SCAN+U can choose the wrong magnetic order, or give one to a crystal that really has none."], "caution": "Some of these results are doubtful; see the notes after them.", "structure": {"cell": {"a": 7.302, "c": 14.069}, "sites": [["Ba", "3a", 0.0101, 0.1705, 0], ["Ba", "3a", 0.5241, 0.2049, 0.8016], ["Cu", "3a", 0.1031, 0.4614, 0.7472], ["Cu", "3a", 0.3289, 0.313, 0.5789], ["Al", "3a", 0.1631, 0.5047, 0.2645], ["F", "3a", 0.0016, 0.2472, 0.3175], ["F", "3a", 0.0422, 0.4003, 0.1533], ["F", "3a", 0.044, 0.1753, 0.5409], ["F", "3a", 0.0729, 0.7397, 0.044], ["F", "3a", 0.0769, 0.6222, 0.5843], ["F", "3a", 0.2234, 0.5475, 0.8933], ["F", "3a", 0.2591, 0.5949, 0.386], ["F", "3a", 0.3026, 0.1141, 0.1165], ["F", "3a", 0.4226, 0.3464, 0.4458], ["F", "3a", 0.4295, 0.3875, 0.9571], ["F", "3a", 0.5787, 0.19, 0.2867]], "relaxed_in": "r²SCAN+U (U = 3 eV on Cu)", "before_relaxation": {"source": "a calculated one from the Materials Project", "space_group": "P3_2", "cell": {"a": 7.414, "c": 14.377}, "sites": [["Ba", "3a", 0.0111, 0.1718, 0], ["Ba", "3a", 0.5212, 0.2031, 0.8006], ["Cu", "3a", 0.1021, 0.4587, 0.745], ["Cu", "3a", 0.3286, 0.3132, 0.5767], ["Al", "3a", 0.1653, 0.5063, 0.262], ["F", "3a", 0.0088, 0.2517, 0.3168], ["F", "3a", 0.0421, 0.4013, 0.1521], ["F", "3a", 0.0441, 0.1718, 0.5386], ["F", "3a", 0.0718, 0.7451, 0.0404], ["F", "3a", 0.078, 0.6211, 0.5792], ["F", "3a", 0.223, 0.5436, 0.8912], ["F", "3a", 0.2657, 0.5992, 0.3821], ["F", "3a", 0.3044, 0.1166, 0.1128], ["F", "3a", 0.4245, 0.3484, 0.4453], ["F", "3a", 0.4287, 0.389, 0.9557], ["F", "3a", 0.5787, 0.1886, 0.2855]]}}, "values": {"formation_energy_eV_per_atom": -3.298, "energy_above_hull_meV_per_atom": 0, "band_gap_eV": 3.41, "gap_is_direct": true, "least_direct_gap_eV": 3.41, "density_g_per_cm3": 4.89, "volume_Å3_per_atom": 13.54, "magnetic_order": "ferrimagnetic", "kind_of_order_is_decided_in_this_method": true, "net_moment_μB_per_formula_unit": 0.0, "dimensions_of_bonding": 3, "is_polar": true, "nearest_neighbours_Å": {"Al–F": 1.77, "Cu–F": 1.88, "Ba–F": 2.67}, "neighbours": {"Ba1": "10 F at 2.67 to 3.20 Å [2 more F at 3.39 to 3.45 Å]", "Ba2": "12 F at 2.69 to 3.17 Å", "Cu1": "6 F (4 at 1.88 to 1.93, 1 at 2.20 and 1 at 2.63 Å)", "Cu2": "6 F (4 at 1.88 to 1.97 and 2 at 2.30 to 2.35 Å)", "Al": "6 F at 1.77 to 1.84 Å [AlF₆ octahedron, angles 86 to 97°]", "F1": "1 Al at 1.81 Å, 1 Cu at 2.30 Å (Al–F–Cu 118°) and 2 Ba at 2.67 and 2.80 Å", "F2": "1 Al at 1.77 Å and 2 Ba at 2.67 and 2.97 Å", "F3": "1 Cu at 1.88 Å and 2 Ba at 2.71 and 2.78 Å", "F4": "2 Cu at 1.88 and 1.95 Å (123° apart) and 1 Ba at 2.83 Å", "F5": "1 Al at 1.79 Å, 1 Cu at 2.63 Å and 2 Ba at 2.69 and 3.16 Å", "F6": "1 Al at 1.81 Å, 2 Cu at 2.20 and 2.35 Å and 1 Ba at 2.82 Å", "F7": "1 Al at 1.84 Å, 1 Cu at 1.93 Å (Al–F–Cu 116°) and 1 Ba at 3.17 Å", "F8 and F11": "1 Cu at 1.89 Å and 3 Ba at 2.72 to 3.20 Å", "F9": "2 Cu at 1.93 and 1.97 Å (107° apart) and 2 Ba at 2.82 and 2.84 Å", "F10": "1 Al at 1.82 Å and 3 Ba (1 at 2.72, 1 at 2.82 and 1 at 2.98 Å)"}, "shortest_distances_of_other_pairs_Å": {"Cu–Cu": 3.13, "Cu–Al": 3.19, "Ba–Al": 3.68, "Ba–Cu": 3.69}, "lowest_mixture_of_other_formulas": [{"formula": "Ba3Cu2Al2F16", "space_group": "P2_1", "share_of_atoms": 0.539, "formation_energy_eV_per_atom": -3.539, "structure_is_from": "the Materials Project"}, {"formula": "Ba2Cu5F14", "space_group": "C2/c", "share_of_atoms": 0.328, "formation_energy_eV_per_atom": -2.567, "structure_is_from": "the Materials Project"}, {"formula": "Ba3Al2F12", "space_group": "Pnnm", "share_of_atoms": 0.133, "formation_energy_eV_per_atom": -4.122, "structure_is_from": "the Materials Project"}], "energy_above_that_mixture_meV_per_atom": 0}, "notes_on_the_results": {"notes": ["DFT reaches this structure both by itself and after a learned potential has taken the relaxation's first steps. No distortion of lower symmetry was looked for, except any that an order of spins or orbitals brings, so the crystal may be unstable against one.", "The relaxed crystal is itself among the listed phases, one from the Materials Project, and the Materials Project or the COD lists a sample in its space group.", "Its opposed Cu moments are equal, as in an antiferromagnet, and it counts as ferrimagnetic only because no symmetry relates their sites.", "Occupations of the d shells' natural orbitals, out of 1 for each spin, with U = 3 eV on Cu: Cu1, majority 1.00 × 2, 0.99 × 3 and minority 1.00 × 3, 0.99, 0.22; Cu2, majority 1.00 × 3, 0.99 × 2 and minority 1.00 × 3, 0.99, 0.22.", "The electrons with a U may settle in several states, and this is the lowest that a search found in this cell.", "The band gap is direct, at M. Both edges of the gap belong to the spin of the positive moments."]}, "run_times": {"relaxation_and_ground_state": ["The learned potential PET-MAD, first guess at the structure, which DFT may not use (48 atoms): 19 s on 4 vCPUs (AMD EPYC).", "r²SCAN+U single point, 30 runs: from 13 s (48 atoms, 32 k-points, light settings) to 2.3 min (96 atoms, 36 k-points, spin-polarised) on 16 vCPUs (AMD EPYC), summing to 30 min.", "r²SCAN+U search for the lowest filling of the orbitals, 3 runs (48 atoms, 4 k-points, spin-polarised, light settings): 1.7 to 2.1 min each on 4 vCPUs, summing to 5.5 min.", "r²SCAN+U relaxation, 2 runs (48 atoms, spin-polarised): 28 s (9 k-points, 5 steps) and 55 s (32 k-points, 6 steps) on 16 vCPUs (AMD EPYC).", "r²SCAN+U single point with band energies, 2 runs (48 atoms, 72 k-points, spin-polarised): 3.2 min (bands at 52 k-points) and 4.2 min (bands at 44 k-points) on 16 vCPUs (AMD EPYC).", "Together these used 11 vCPU-hours."]}}